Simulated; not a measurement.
{"compound": "Y(C5Me5)2(allyl)", "formula": "C23H35Y", "g_per_mol": 400.4, "ligands_with_charges_guessed_from_their_bond_lengths": {"C5Me5": "Cc1c(C)c(C)[c-](C)c1C, bound by 5 C", "allyl": "C=C[CH2-], bound by 3 C"}, "crystal": "The start is a measured structure (at 163 K, Evans et al., 2005, doi:10.1021/om049286x; COD 1100827). As it's used here, it's in P2_1/c and is made of molecules, with 4 C23H35Y in a primitive cell.", "method": "Plane-wave PAW DFT in VASP 6.6.1, at 520 eV, without spin–orbit coupling. rev-vdW-DF2 relaxed the crystal, with its cell and in its starting symmetry unless a mode at Γ proved clearly unstable, and the free molecule. r²SCAN-D4, r²SCAN+rVV10 and, in all but the dearest crystals, PBE0-D4 are single points on those structures. The compound is taken to stay this crystal and to evaporate whole: melting, other crystal forms, the loss of a ligand and decomposition weren't calculated, so a value doesn't show that it can be sublimed. Each molecule is in a cube that keeps it over 9 Å from its images, with a dipole correction. The crystal's k-mesh is 2×2×1 for its energies, in a primitive cell of 8.8×13.5×17.4 Å, and repeats over at least 10.5 Å for its relaxation. PBE0's exact exchange is cut off at 7 Å in both phases. No larger or smaller molecule was tried in the vapour. Its vibrations weren't calculated, so it has no vapour pressure, and the crystal's stability is untested.", "known_errors": ["In a check against measurements, rev-vdW-DF2 met our marks for enthalpies and temperatures, but missed our mark for changes between like compounds. They're mostly halides, carbonyls, cyclopentadienyls and β-diketonates, with no amide or alkoxide. Some vibrations, single points and gases' shapes were redone after its first scores.", "On 69 measured crystals the enthalpy's mean error was 13% in rev-vdW-DF2, 13% in r²SCAN-D4, 19% in r²SCAN+rVV10 and 11% in PBE0-D4, with biases of +8%, +3%, +17% and +3%. Part of that is the measurements', as two of one compound differ by 13% on average, in the 39 that have several. In rev-vdW-DF2 the change between 92 like pairs was off by 14 kJ/mol (81% of its mean size), with the right sign in 40 of the 53 changes of 10 kJ/mol or more.", "On 29, the kelvins at which a measured pressure is reached were off by 8%, 12%, 8% and 12%, in that order of methods, and the pressures by a mean 1.0, 1.6, 1.0 and 1.7 powers of ten. For the 16 metal-organics, hypothetical packings included, log10 of the calculated pressure over the measured one averaged +1.2, +1.9, +0.1 and +2.4, and 9 M(acac)3's entropies of sublimation were 12 to 20% too high, which r²SCAN+rVV10's high enthalpies offset.", "Hypothetical packings were off by 24% in 25 enthalpies and 15% in 6 temperatures, in rev-vdW-DF2. The worst temperature, ZrBr4's, was off by -44%.", "A second DFT program, our DFT code, repeated 44 early crystals' static energies on the same structures. It differed by a mean 1.5% in r²SCAN+rVV10, but was always lower in rev-vdW-DF2: by 4 to 7% for compounds with carbon, and by up to 18% for halides.", "In small crystals, 680 eV (six tested) or finer grids (five) moved the static energies by 0.6% at most. Another 3 Å on the least vacuum and the mesh's least repeat (eleven) moved them by up to 0.3%, or 2% in SbI3. A larger cell for the vibrations moved six crystals' entropies by up to 1.6%, and their lowest optical modes by up to 7%, but in 39 whose first cell had forces of over 0.04 eV/Å it moved the entropy by up to 6%, and in 17 of those a low mode by 10 to 58%. ", "For a random 30 early molecules of over 35 atoms, a longer search of the gas's shapes, from another seed, gained at most 0.6 kJ/mol (0.3% of the static energy). "], "spin": {"net_unpaired_electrons": "0", "about": "No other spin of the crystal's own molecule was calculated."}, "sublimation": [{"change": "Y(C5Me5)2(allyl), crystal → Y(C5Me5)2(allyl), gas", "static_energy_kJ_per_mol": {"rev-vdW-DF2": 130.0, "r²SCAN-D4": 112.0, "r²SCAN+rVV10": 133.6, "PBE0-D4": 104.5, "range": "29.1 kJ/mol, 24% of their mean size"}, "enthalpy_at_298_K_kJ_per_mol_guessed_as_2RT_less": {"rev-vdW-DF2": 125.0, "r²SCAN-D4": 107.0, "r²SCAN+rVV10": 128.6, "PBE0-D4": 99.5, "range": "29.1 kJ/mol, 25% of their mean size"}}], "parts_of_the_first_static_energy_kJ_per_mol": {"parting_the_rigid_molecules_in_rev-vdW-DF2": 134.7, "their_relaxing_in_the_gas_in_rev-vdW-DF2": -4.8, "the_D4_term_of_r²SCAN-D4": 77.4, "the_D4_term_of_PBE0-D4": 123.0}, "in_rev-vdW-DF2": {"mean_bonds_Å": {"measured": {"Y–C": 2.644}, "relaxed_crystal": {"Y–C": 2.646}, "gas": {"Y–C": 2.645}}, "crystal": {"density_g_per_cm3": 1.284, "short_contacts_between_molecules_Å": {"C···H": 2.67, "H···H": 2.25, "C···C": 3.4}, "space_group": "P2_1/c", "hall_symbol": "-P 2ybc", "cell_Å_and_degrees": [8.811, 17.413, 15.977, 90.0, 122.344, 90.0], "fractional_sites": "Y 0.5449 0.8137 0.7741; C 0.8694 0.8822 0.0279; C 0.0277 0.8555 0.8859; C 0.6493 0.7359 0.0117; C 0.8981 0.6932 0.7870; C 0.6894 0.6128 0.8763; C 0.3902 0.9671 0.8640; C 0.7271 0.0128 0.8441; C 0.0886 0.9010 0.6576; C 0.6417 0.9582 0.6374; C 0.2431 0.8914 0.5169; C 0.2874 0.7234 0.7447; C 0.4044 0.7123 0.6332; C 0.2706 0.7285 0.6526; C 0.8296 0.8170 0.9575; C 0.8986 0.8054 0.8952; C 0.7342 0.7492 0.9529; C 0.8449 0.7304 0.8524; C 0.7469 0.6951 0.8898; C 0.4148 0.9481 0.7801; C 0.5676 0.9648 0.7742; C 0.2787 0.9160 0.6873; C 0.5274 0.9410 0.6788; C 0.3480 0.9119 0.6247; H 0.9350 0.9301 0.0148; H 0.9612 0.8634 0.1054; H 0.7476 0.9051 0.0225; H 0.0858 0.9002 0.9436; H 0.9676 0.8846 0.8135; H 0.1410 0.8209 0.8953; H 0.5236 0.7026 0.9701; H 0.6172 0.7905 0.0338; H 0.7395 0.7038 0.0809; H 0.8841 0.7324 0.7290; H 0.8161 0.6419 0.7494; H 0.0399 0.6743 0.8296; H 0.5910 0.6023 0.8975; H 0.8052 0.5747 0.9233; H 0.6296 0.5918 0.7998; H 0.5042 0.0006 0.9219; H 0.3757 0.9158 0.9001; H 0.2673 0.0017 0.8376; H 0.7371 0.0220 0.9150; H 0.7174 0.0701 0.8120; H 0.8546 0.9876 0.8603; H 0.0158 0.8647 0.5910; H 0.0129 0.9556 0.6403; H 0.0808 0.8728 0.7169; H 0.6140 0.0165 0.6048; H 0.6175 0.9179 0.5783; H 0.7863 0.9566 0.6947; H 0.1346 0.8501 0.4981; H 0.3290 0.8662 0.4932; H 0.1792 0.9430 0.4705; H 0.3800 0.6819 0.8000; H 0.1760 0.7418 0.7514; H 0.5101 0.6704 0.6783; H 0.3778 0.7228 0.5592; H 0.1522 0.7592 0.5941"}, "gas": {"Y(C5Me5)2(allyl)": {"search": "The learned potential OrbMol-v2 relaxed 32 shaken starts, with any groups turned, and no other isomer tried. DFT relaxed the shape that it has in the crystal's start, and the potential's lowest. They ended within 0.3 kJ/mol. One ring was then turned halfway to its next atom and it was relaxed again, which gained under 0.3 kJ/mol, if anything.", "ligand_atoms_at_bonding_distance": "Y has 13 C", "dipole_D": 1.56, "structure_Å": "Y 0.213 0.237 -0.125; C -1.381 -3.067 -0.822; C 0.404 -2.879 1.884; C 0.273 -1.807 -3.161; C 3.163 -1.614 1.118; C 3.188 -1.083 -2.025; C -3.282 0.446 -1.117; C -2.830 -1.089 1.662; C -1.856 3.239 -0.894; C -0.735 0.588 3.382; C -0.273 3.331 1.914; C 1.064 1.747 -2.059; C 2.279 1.781 0.126; C 1.514 2.368 -0.889; C -0.074 -2.350 -0.645; C 0.718 -2.280 0.544; C 0.706 -1.832 -1.723; C 1.988 -1.729 0.192; C 1.989 -1.473 -1.211; C -2.346 0.849 -0.013; C -2.085 0.124 1.191; C -1.674 2.108 0.073; C -1.205 0.913 1.993; C -0.971 2.148 1.314; H -1.845 -3.321 0.139; H -1.228 -4.015 -1.370; H -2.116 -2.486 -1.404; H -0.655 -3.157 1.974; H 0.643 -2.202 2.721; H 0.995 -3.799 2.047; H 0.804 -1.038 -3.742; H -0.806 -1.607 -3.261; H 0.463 -2.777 -3.657; H 2.871 -1.270 2.124; H 3.923 -0.915 0.737; H 3.662 -2.592 1.251; H 2.910 -0.774 -3.043; H 3.880 -1.938 -2.128; H 3.768 -0.258 -1.579; H -3.494 -0.633 -1.102; H -2.880 0.692 -2.115; H -4.253 0.968 -1.033; H -3.204 -1.700 0.830; H -3.710 -0.781 2.256; H -2.221 -1.736 2.310; H -1.032 3.966 -0.849; H -2.787 3.794 -0.676; H -1.930 2.886 -1.934; H -1.341 1.111 4.145; H 0.311 0.893 3.551; H -0.807 -0.488 3.597; H 0.068 4.048 1.152; H 0.605 3.037 2.509; H -0.951 3.882 2.591; H 1.647 0.941 -2.512; H 0.409 2.297 -2.737; H 2.978 0.974 -0.109; H 2.508 2.356 1.025; H 1.037 3.322 -0.637"}}}, "run_times": ["r²SCAN single point on a molecule, to choose its spin, in VASP (59 atoms): 82 s on 16 vCPUs (AMD EPYC).", "rev-vdW-DF2 relaxation of a crystal and its cell in VASP (236 atoms): 2,785 s on 32 vCPUs (AMD EPYC).", "single points on a crystal, up to r²SCAN+rVV10, in VASP (236 atoms): 840 s on 32 vCPUs (AMD EPYC).", "single points on a crystal, up to PBE0, in VASP (236 atoms): 5,812 s on 32 vCPUs (Intel Xeon).", "rev-vdW-DF2 single point on a molecule in its crystal's shape, in VASP (59 atoms): 154 s on 16 vCPUs (AMD EPYC).", "a search of a molecule's shapes, with the learned potential OrbMol-v2 (59 atoms): 323 s on 8 vCPUs (AMD EPYC).", "rev-vdW-DF2 relaxation of a molecule in VASP, 3 runs (59 atoms): 1,676 to 2,433 s each on 16 vCPUs (AMD EPYC, Intel Xeon).", "single points on a molecule, up to r²SCAN+rVV10, in VASP (59 atoms): 568 s on 16 vCPUs (AMD EPYC).", "single points on a molecule, up to PBE0, in VASP (59 atoms): 380 s on 16 vCPUs (AMD EPYC)."]}